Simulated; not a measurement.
{"formula": "CaC2O4", "space_group": "Pmna", "property": "point defect", "of": {"defect": "N on O's site", "site": ["O", "8i", 0.1815, 0.0502, 0.3872]}, "method": {"name": "HSE06 supercell at one k-point, with the atoms held where r²SCAN left them after a search in PBEsol, and corrected for its size", "program": "VASP 6.6.1, with our DFT code for the band gap and the permittivities, and pydefect 0.10.1 for the correction"}, "notes": ["Only the nearest neighbours are listed, so longer bonds may be left out.", "The remaining notes are on the crystal's structure and ground state.", "The gap in r²SCAN is typically 20 to 30% too narrow, by our tests."], "caution": "Some of these results are doubtful; see the notes after them.", "values": {"host_band_gap_eV": 4.93, "stable_charges": [1, 0, -1], "transition_levels": [{"charges": "+1/0", "above_valence_band_eV": 2.65, "below_conduction_band_eV": 2.28}, {"charges": "0/-1", "above_valence_band_eV": 3.03, "below_conduction_band_eV": 1.9}]}, "structure": {"cell": {"a": 7.375, "b": 6.198, "c": 9.56}, "sites": [["Ca", "4h", 0, 0.0911, 0.1797], ["C", "4e", 0.3943, 0, 0], ["C", "4h", 0, 0.4335, 0.9307], ["O", "4h", 0, 0.2311, 0.9459], ["O", "4h", 0, 0.4667, 0.182], ["O", "8i", 0.1815, 0.0502, 0.3872]], "relaxed_in": "r²SCAN", "starting_structure": "a calculated one from the Materials Project"}, "ground_state": {"method": "r²SCAN", "program": "our DFT code", "energy_above_hull_meV_per_atom": 70, "magnetic_order": "none"}, "notes_on_the_results": {"notes": ["Charges from +1 to −1 were calculated, in a supercell of 56 atoms whose images lie 9.6 Å apart. There, at one mean-value k-point, away from Γ, VASP relaxed eleven defect structures with PBEsol, and then, with r²SCAN, the best at each charge that the defect held. A relaxation stops, often at its first step in the second functional, once it is predicted to gain under 4 meV more in the first or 8 meV in the second, and that gain is counted. One that runs out of steps may have up to 50 meV left. The size correction (after Kumagai and Oba) uses a static permittivity of 4.1 to 4.5 by axis. Of three sites it is on the one that is lowest at a charge of −1, by 0.52 and 0.71 eV in PBEsol. Its other charges were started only there, and on another site its levels may differ. Of the six sites that O has, only three were calculated.", "VASP then ran HSE06 on three of the defect's structures and on the perfect cell, with the atoms held. Those are the states that were stable in r²SCAN or might become so, and the hybrid hasn't tested any other charge. The valence-band top is the perfect cell's highest level, moved by r²SCAN's step from its k-point to the true top, and the gap of 4.9 eV is HSE06's by our DFT code.", "As the Fermi level rises through the gap, the defect's charge goes from +1 to 0, then −1. (+1/0) lies 2.65 eV above the valence-band top and 2.28 eV below the conduction-band bottom. (0/−1) lies 3.03 eV above the valence-band top and 1.90 eV below the conduction-band bottom.", "Counting from the valence-band top, the study from r²SCAN's energies, in the same gap, has (+1/0) at 2.60 eV; (0/−1) at 3.06 eV.", "At a charge of −1, it has 1 C at 1.26 Å, where O had 1 C at 1.25 Å. At a charge of 0, with one unpaired electron and 77% of the atoms' spin on one N, it has 1 C at 1.28 Å, where O had 1 C at 1.25 Å. At a charge of +1, it has 1 C at 1.18 Å, where O had 1 C at 1.25 Å, and one C atom has moved 0.9 Å off its site.", "HSE06 often makes so wide a gap too narrow, by a few tenths of an eV or, in the widest, by over 2 eV, so levels may lie further from one edge or both than is given, and one just inside the true gap may be missed.", "The remaining notes are on the crystal's structure and ground state.", "The crystal's relaxation began in space group P2/m with 28 atoms in the primitive cell, and ended within 0.03 Å of the higher symmetry of space group Pmna.", "Learned potentials relaxed some other structures of this formula and put them higher, and DFT didn't calculate them, so one may still be lower."], "on_the_method": {"known_error": "Only two deep acceptors' levels were checked, which were 0.06 and 0.13 eV deeper than measured."}}, "run_times": {"this_property": ["Our DFT code, r²SCAN single point (28 atoms, 24 k-points): 14 s on 4 vCPUs (AMD EPYC).", "Our DFT code, r²SCAN single point (28 atoms, 90 k-points): 12 s on 16 vCPUs (AMD EPYC).", "Our DFT code, HSE06 single point with band energies (28 atoms, 12 k-points, bands at 1 k-point): 77 s on 16 vCPUs (AMD EPYC).", "Our DFT code, r²SCAN single point with band energies (28 atoms, 54 k-points, bands at 4 k-points): 9 s on 16 vCPUs (AMD EPYC).", "Our DFT code, r²SCAN DFPT Γ-point phonons, permittivity and Born charges with their ground state (28 atoms, 24 k-points): 17 min on 16 vCPUs (AMD EPYC).", "pydefect, finite-size charge corrections, 12 runs: 2 to 3 s each on 4 vCPUs (AMD EPYC), summing to 33 s.", "Its runs, timed or not, include those on the perfect crystal, and the semilocal search for the defect's structures."]}}